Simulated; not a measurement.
{"formula": "Ba8In8O19", "space_group": "Cm", "property": "surface energy and band edges", "of": {"face": "(1 1 0)", "terminations": ["In2O2, with O at 0.11 Å beneath it as cut", "O, with Ba at 0.12 Å, Ba at 0.23 Å, O at 0.47 Å and In at 0.70 Å beneath it as cut"]}, "method": {"name": "r²SCAN on a slab", "program": "dft"}, "notes": ["The cut breaks 13.8 Ba–O (2.64 to 3.15 Å) and 6.3 In–O (2.11 to 2.30 Å) bonds per nm², for the two new faces together.", "The slab's two sides differ, so its energy and stress are their means, and any pair of numbers is in the order of the terminations.", "The slab is bare and stoichiometric. A learned potential (PET-OMat) chose its cut.", "The remaining notes are on the crystal's structure and ground state.", "The gap of an oxide of Zn, Cd, In or tetravalent Sn in r²SCAN is often half the real one."], "caution": "Some of these results are doubtful; see the notes after them.", "values": {"mean_surface_energy_J_per_m2": null, "ionisation_energy_eV": null, "electron_affinity_eV": null}, "structure": {"cell": {"a": 8.632, "b": 16.593, "c": 8.498, "beta": 91.66}, "sites": [["Ba", "4b", 0, 0.1372, 0], ["Ba", "4b", -0.0008, 0.36, 0.5024], ["Ba", "4b", 0.0183, 0.3614, 0.9884], ["Ba", "4b", 0.0235, 0.1454, 0.4871], ["In", "2a", 0.2398, 0, 0.7801], ["In", "2a", 0.3007, 0, 0.2261], ["In", "2a", 0.7503, 0, 0.3308], ["In", "2a", 0.8013, 0, 0.6852], ["In", "4b", 0.2585, 0.2526, 0.2419], ["In", "4b", 0.2576, 0.2527, 0.7441], ["O", "2a", 0.0053, 0, 0.8278], ["O", "2a", 0.365, 0, 0.9926], ["O", "2a", 0.5077, 0, 0.3554], ["O", "4b", 0.0074, 0.2412, 0.7469], ["O", "4b", 0.008, 0.2595, 0.2471], ["O", "4b", 0.2162, 0.1133, 0.2605], ["O", "4b", 0.2198, 0.3883, 0.7602], ["O", "4b", 0.2604, 0.2583, 0.4926], ["O", "4b", 0.2619, 0.243, 0.9933], ["O", "4b", 0.275, 0.1144, 0.702], ["O", "4b", 0.2832, 0.39, 0.2181]], "relaxed_in": "r²SCAN", "starting_structure": "a calculated one from the Materials Project", "slab": {"atoms": 105, "thickness_A": 23.0, "surface_cell": {"a": 8.5, "b": 9.35, "gamma": 90.8}}}, "ground_state": {"method": "r²SCAN", "program": "dft", "energy_above_hull_meV_per_atom": 15, "magnetic_order": "none"}, "notes_on_the_results": {"notes": ["As cut, the slab has an electric field inside, from a polar cut or from charge that passes between its sides, and it wasn't relaxed. Another termination of this face needn't have one. Such a field tilts a slab's levels, and makes its energy depend on its thickness. So its figures are unreliable, and none is given as a value."], "on_the_method": {"known_error": "None applies, since it gives no value."}}, "run_times": {"this_property": ["The learned potential PET-OMat, first guess at the structure, which DFT may not use (35 atoms): 10 s on 4 vCPUs (AMD EPYC).", "The learned potential PET-OMat, screening and relaxations of candidate slabs, 5 runs: from 75 s (at most 128 atoms, 1 face) to 5.3 min (at most 128 atoms, 12 faces) on 16 vCPUs, summing to 16 min.", "r²SCAN single point, 22 runs: from 13 s (35 atoms, 3×3×3 k-mesh) to 10 min (105 atoms, 42 k-points, cell with vacuum) on 16 vCPUs, summing to 58 min.", "r²SCAN single point, 3 runs: from 20 s (35 atoms, 3×3×3 k-mesh) to 42 s (70 atoms, 9 k-points, cell with vacuum) on 16 vCPUs (AMD EPYC), summing to 86 s.", "r²SCAN single point (35 atoms, 336 k-points): 9 s on one H100 GPU.", "r²SCAN relaxation in a fixed cell (70 atoms, 4 k-points, cell with vacuum, 6 steps): 37 s on 16 vCPUs (AMD EPYC).", "r²SCAN relaxation in a fixed cell, 3 runs (4 k-points, cell with vacuum): from 42 s (70 atoms, 6 steps) to 1.9 min (105 atoms, 7 steps) on 16 vCPUs (AMD EPYC), summing to 4.0 min.", "r²SCAN single point with band energies, 3 runs: from 16 s (35 atoms, 3×3×3 k-mesh, bands at 1 k-point) to 3.6 min (105 atoms, 9 k-points, bands at 20 k-points, cell with vacuum) on 16 vCPUs (AMD EPYC), summing to 7.2 min.", "r²SCAN single point with band energies (35 atoms, 20 k-points, bands at 1 k-point): 34 s on 4 vCPUs (AMD EPYC).", "HSE06 single point with band energies (35 atoms, 3×3×3 k-mesh, bands at 3 k-points): 50 s on 32 vCPUs (Intel Xeon).", "HSE06 single point, 2 runs (70 atoms, 4 k-points, cell with vacuum): 1.8 to 2.4 min each on 16 vCPUs.", "Together these used 25 vCPU-hours and 9 s of an H100.", "These runs were for 7 cuts of its faces together."]}}